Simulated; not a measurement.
{"formula": "LaGdH2I4", "space_group": "P-6m2", "property": "Mössbauer parameters", "of": {"nucleus": "155Gd"}, "method": {"name": "r²SCAN+rVV10", "program": "dft", "known_error": "In our tests its isomer shifts missed 17 measured ones by 0.02 mm/s on average, of a range of 0.7."}, "notes": ["The parameters are for atoms at rest. Velocities are for the γ ray of 86.5 keV. The coupling is eQVzz, for the ground level's tabulated quadrupole moment Q of +1270 mb (Stone, IAEA, INDC(NDS)-0833, 2021).", "The isomer shift is against a source in SmPd₃, from the density at the nucleus by a straight line that is fitted to the measured shifts of 17 sites. Thirteen of those sites are in closely related silicides, and none is in an oxide. In our tests on three metals, Vzz was 0.4 to 1.6 times the measured one.", "Spin–orbit coupling is left out, which can move the gradients at and beside Gd and I. In our tests it moved some heavy elements' by next to nothing, and Bi's in Bi₂Se₃ by over half.", "The gradients are those of the magnetic state, whose order, uneven filling of the orbitals or slight distortion can give a site a gradient or an asymmetry that the structure's symmetry forbids.", "The remaining notes are on the crystal's structure and ground state.", "The gap of a halide in r²SCAN+rVV10 is typically 25 to 35% too narrow, by our tests.", "With spin–orbit coupling a gap in r²SCAN+rVV10 is usually too narrow, so it needn't be nearer the real one than the gap without.", "r²SCAN+rVV10 can choose the wrong magnetic order, or give one to a crystal that really has none."], "caution": "The crystal's structure or ground state is in some doubt; see the notes after the results.", "structure": {"cell": {"a": 4.119, "c": 15.503}, "sites": [["La", "1a", 0, 0, 0], ["Gd", "1b", 0, 0, 0.5], ["H", "1c", "1/3", "2/3", 0], ["H", "1f", "2/3", "1/3", 0.5], ["I", "2h", "1/3", "2/3", 0.3652], ["I", "2i", "2/3", "1/3", 0.1431]], "relaxed_in": "r²SCAN+rVV10", "starting_structure": "a calculated one from the Open Quantum Materials Database"}, "values": {"sites": {"Gd": {"isomer_shift_mm_per_s": 0.65, "quadrupole_coupling_mm_per_s": 2.62, "Vzz_1e21_V_per_m2": 5.94, "asymmetry": 0.0, "Vzz_axis": "along c"}}}, "ground_state": {"method": "r²SCAN+rVV10", "program": "dft", "energy_above_hull_meV_per_atom": 9, "magnetic_order": "antiferromagnetic"}, "notes_on_the_results": {"notes": ["No hyperfine field is given, since in our tests at Eu and Gd its contact part was 3 to 8 times the whole measured field.", "The remaining notes are on the crystal's structure and ground state.", "The ground state's band edges weren't searched for again with spin–orbit coupling, so its gap with that may be too wide."]}, "run_times": {"this_property": ["r²SCAN+rVV10 single point with electric field gradients (32 atoms, 144 k-points, spin-polarised): 6.9 min on 16 vCPUs (Intel Xeon)."]}}